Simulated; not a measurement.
{"formula": "Mg8IrGa2", "space_group": "C2/m", "property": "Mössbauer parameters", "of": {"nucleus": "193Ir"}, "method": {"name": "r²SCAN", "program": "dft", "known_error": "These runs use's own PAW data, which differ from the ground state's."}, "notes": ["Spin–orbit coupling is left out, which can move the gradients at and beside Ir. In our tests it moved some heavy elements' by next to nothing, and Bi's in Bi₂Se₃ by over half."], "structure": {"cell": {"a": 15.323, "b": 4.546, "c": 6.702, "beta": 114.18}, "sites": [["Mg", "4i", 0.1074, 0, 0.4252], ["Mg", "4i", 0.158, 0, 0.9214], ["Mg", "4i", 0.3197, 0, 0.7567], ["Mg", "4i", 0.4813, 0, 0.2114], ["Ir", "2a", 0, 0, 0], ["Ga", "4i", 0.3182, 0, 0.3247]], "relaxed_in": "r²SCAN", "starting_structure": "a calculated one from the Alexandria database"}, "values": {"sites": {"Ir": {"isomer_shift_mm_per_s": 0.57, "quadrupole_splitting_mm_per_s": -1.72, "Vzz_1e21_V_per_m2": -11.1, "asymmetry": 0.17, "Vzz_axis": "at 39° to its shortest bond (to Mg)"}}}, "ground_state": {"method": "r²SCAN", "program": "dft", "energy_above_hull_meV_per_atom": 33, "magnetic_order": "none"}, "notes_on_the_results": {"notes": ["The parameters are for atoms at rest. Velocities are for the γ ray of 73 keV. The splitting has the sign of eQVzz, for the ground level's tabulated quadrupole moment Q of +751 mb (Stone, IAEA, INDC(NDS)-0833, 2021).", "By Löwdin's projections in the DFT code, Ir's d orbitals hold 8.82 electrons, and dxy + dx²−y² − (dxz + dyz)/2 − dz² is −0.02, with z along the axis of Vzz. These counts move charge from anions to cations, so they compare only between sites with like neighbours, and to about 0.03 electron. A positive imbalance makes Vzz more positive, but uneven p orbitals, which aren't counted, often outweigh it.", "The isomer shift is against Ir metal, from the density at the nucleus by a straight line that is fitted to the measured shifts of 7 sites. So few sites make the known error itself unsure, and five of them are complex ions, which we calculated in salts of our own choice."]}, "run_times": {"this_property": ["r²SCAN single point with electric field gradients (11 atoms, 960 k-points): 56 s on 4 vCPUs (Intel Xeon).", "r²SCAN single point with electric field gradients on a coarser k-mesh as a check (11 atoms, 432 k-points): 67 s on 4 vCPUs (Intel Xeon).", "r²SCAN single point (11 atoms, 432 k-points): 16 s on 16 vCPUs (AMD EPYC).", "Together these used 12 vCPU-minutes."]}}